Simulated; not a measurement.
{"formula": "KLiCd3O4", "space_group": "Cm", "property": "Bader charges", "method": {"name": "r²SCAN, with Bader's analysis of the density", "program": "our DFT code", "known_error": "In our tests on over 100 crystals, our DFT code's and VASP's mean charges of an element differed by 0.01 e in the median, and by about 0.3 e at most, in perchlorates, where our DFT code's match a calculation with all the electrons."}, "notes": ["Sites are numbered by element in the order of the structure's list, and are given only where an element's atoms differ by 0.05 e or more.", "A Bader charge is not an oxidation state: in a salt it's usually smaller, and in an alloy it also counts how the atoms share the space.", "Our own script averages the atoms' charges, and gives any maximum of the density on a bond between two like atoms of a non-metal or metalloid to those atoms.", "The remaining notes are on the crystal's structure and ground state.", "The gap of an oxide of Zn, Cd, In or tetravalent Sn in r²SCAN is often half the real one."], "values": {"mean_charges_e": {"K": 0.82, "Li": 0.89, "Cd": 1.15, "O": -1.29}, "charges_of_unlike_sites_e": {"Cd1": 1.18, "Cd2": 1.12, "Cd3": 1.15, "O1": -1.28, "O2": -1.24, "O3": -1.3, "O4": -1.34}, "mean_basin_volumes_Å3": {"K": 18.4, "Li": 3.0, "Cd": 17.7, "O": 15.2}}, "structure": {"cell": {"a": 11.818, "b": 3.609, "c": 8.622, "beta": 132.61}, "sites": [["K", "2a", 0, 0, 0], ["Li", "2a", 0.435, 0, 0.6578], ["Cd", "2a", 0.1827, 0, 0.8296], ["Cd", "2a", 0.6909, 0, 0.4817], ["Cd", "2a", 0.8729, 0, 0.2635], ["O", "2a", 0.2741, 0, 0.6807], ["O", "2a", 0.4511, 0, 0.199], ["O", "2a", 0.6442, 0, 0.937], ["O", "2a", 0.9067, 0, 0.5402]], "relaxed_in": "r²SCAN", "starting_structure": "a calculated one, made by putting other elements into a structure from the Materials Project or the Crystallography Open Database and relaxing it with the learned potential PET-OMat"}, "ground_state": {"method": "r²SCAN", "program": "our DFT code", "energy_above_hull_meV_per_atom": 1, "magnetic_order": "none"}, "run_times": {"this_property": ["Our DFT code, r²SCAN single point with Bader charges (9 atoms, 300 k-points): 48 s on 4 vCPUs (Intel Xeon)."]}}